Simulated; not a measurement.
{"formula": "Sn2SbTe", "space_group": "I4_1/amd", "property": "optical response and colour of a metal", "method": {"name": "r²SCAN+rVV10", "program": "dft", "known_error": "In our tests on 21 metals, its reflectance near 633 nm missed the measured one by 4 percentage points in the median, but by 19 to 28 in copper, TiN and AuAl₂, and in an earlier test by 38 in VN."}, "notes": ["The spectrum is that of independent particles, without local fields or spin–orbit coupling. The free electrons' damping isn't calculated, but taken as 0.1 eV. The transitions between bands are smeared by 0.1 eV, and their lifetimes, which would smooth peaks and dips, are left out.", "A reflectance is a flat surface's at normal incidence, and the colour is that of its mirror reflection in daylight. They and ε are means over polarisations. The film is free-standing and has that mean ε, and the sunlight is AM1.5G. The sphere is far smaller than the wavelength, and a value for a range is a mean over photon energy.", "The lowest plasmon is taken as the first energy at which ε₁ rises through zero with an ε₂ under 2, or under 5 if that zero is sharp. The strongest peak of energy loss can lie far higher. Over 8 eV ε₁ often grazes zero, so the plasmon can be many eV wide, and another zero could have counted. Its energy hasn't been tested against measurement."], "structure": {"origin_choice": 2, "cell": {"a": 6.163, "c": 12.541}, "sites": [["Sn", "8e", 0, 0.25, 0.1175], ["Sb", "4a", 0, 0.75, 0.125], ["Te", "4b", 0, 0.25, 0.375]], "relaxed_in": "r²SCAN+rVV10", "starting_structure": "a calculated one from the Alexandria database"}, "values": {"unscreened_plasma_energy_of_free_electrons_eV": 5.8, "least_unscreened_plasma_energy_over_polarisations_eV": 4.65, "polarisation_of_plasmon_and_onset": "across c", "lowest_plasmon_eV": 14.92, "interband_onset_eV": null, "reflectance_percent": {"450 nm": 78, "550 nm": 74, "633 nm": 75, "650 nm": 75}, "permittivity_at_633_nm": {"ε1": -22, "ε2": 32}, "interband_ε2": {"0.5 eV": 51, "0.75 eV": 28, "1 eV": 22, "1.25 eV": 58, "1.5 eV": 64, "2 eV": 31, "3 eV": 10, "5 eV": 2.6}, "plasmonic_quality_−ε1/ε2_at_633_nm": 0.68, "colour_CIELAB": {"L*": 89, "a*": 0, "b*": -3, "C*": 3}, "sunlight_absorbed_by_an_opaque_piece_percent": 26, "daylight_through_a_10_nm_film_percent": 12, "width_of_hyperbolic_range_eV": 0.18, "absorption_of_a_small_sphere_in_water_um2_per_um3": {"400 to 700 nm": 7.7, "700 to 1350 nm": 2.6}, "mean_interband_ε2_from_800_to_2500_nm": 43}, "ground_state": {"method": "r²SCAN+rVV10", "program": "dft", "energy_above_hull_meV_per_atom": 24, "magnetic_order": "none"}, "notes_on_the_results": {"notes": ["The free electrons' plasma energy is 5.80 eV (6.3 across c and 4.7 along c). The plasmon is given for light polarised across c, where the crystal conducts best. That polarisation's ε₁ first rises through zero at 1.17 eV, but with an ε₂ of 31 that is too damped to count as a plasmon. The lowest zero that is sharp, or has little loss, is the plasmon at 14.92 eV.", "Up to 8 eV, the mean ε₂ of the transitions between bands has local peaks of 72 at 1.4 eV and 6.4 at 6.2 eV. For light polarised across c, the ε₂ of the transitions between bands is already over 1 at 0.3 eV, the lowest energy that is looked at, so no onset is given. A clear window, in which it stays under 1 just above the plasmon, is looked for only where the plasmon lies under 5 eV.", "Between 0.5 and 5 eV, a small sphere of it in water absorbs with its most prominent peak at 4.68 eV, where its cross-section for each volume is 233 μm² per μm³ and ε is −3.5 + 2.0i. The sphere's plasmon needs ε₁ near −3.5 and a small ε₂.", "From 0.83 eV to 1.01 eV the crystal is hyperbolic: ε₁ is negative for one polarisation and positive for another, and in both larger in size than ε₂. The loss matters least at 0.96 eV, where ε is −36 + 28i across c and 45 + 23i along c. Its lower end is set by the positive ε₁, and just beyond it ε is 18 + 19i along c. Its upper end is set by the negative ε₁, and just beyond it ε is −23 + 24i across c."]}, "run_times": {"this_property": ["r²SCAN+rVV10 single point with independent-particle optics (8 atoms, 245 k-points, 125 bands, k·p interpolation between the k-points): 94 s on 4 vCPUs (AMD EPYC)."]}}